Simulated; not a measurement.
{"formula": "Sc2TiRu5Si2", "space_group": "P4/mbm", "property": "optical response and colour of a metal", "method": {"name": "r²SCAN", "program": "dft", "known_error": "In our tests on 21 metals, its reflectance near 633 nm missed the measured one by 4 percentage points in the median, but by 19 to 28 in copper, TiN and AuAl₂, and in an earlier test by 38 in VN."}, "notes": ["The spectrum is that of independent particles, without local fields or spin–orbit coupling. The free electrons' damping isn't calculated, but taken as 0.1 eV. The transitions between bands are smeared by 0.1 eV, and their lifetimes, which would smooth peaks and dips, are left out.", "A reflectance is a flat surface's at normal incidence, and the colour is that of its mirror reflection in daylight. They and ε are means over polarisations. The film is free-standing and has that mean ε, and the sunlight is AM1.5G. The sphere is far smaller than the wavelength, and a value for a range is a mean over photon energy.", "The lowest plasmon is taken as the first energy at which ε₁ rises through zero with an ε₂ under 2, or under 5 if that zero is sharp. The strongest peak of energy loss can lie far higher. Over 8 eV ε₁ often grazes zero, so the plasmon can be many eV wide, and another zero could have counted. Its energy hasn't been tested against measurement."], "values": {"unscreened_plasma_energy_of_free_electrons_eV": 3.3, "least_unscreened_plasma_energy_over_polarisations_eV": 2.78, "polarisation_of_plasmon_and_onset": "along c", "lowest_plasmon_eV": 20.66, "interband_onset_eV": null, "reflectance_percent": {"450 nm": 52, "550 nm": 52, "633 nm": 50, "650 nm": 50}, "permittivity_at_633_nm": {"ε1": 14, "ε2": 21}, "interband_ε2": {"0.5 eV": 42, "0.75 eV": 21, "1 eV": 12, "1.25 eV": 13, "1.5 eV": 16, "2 eV": 21, "3 eV": 22, "5 eV": 12}, "colour_CIELAB": {"L*": 77, "a*": -1, "b*": -1, "C*": 1}, "sunlight_absorbed_by_an_opaque_piece_percent": 49, "daylight_through_a_10_nm_film_percent": 18, "width_of_hyperbolic_range_eV": 0.0, "absorption_of_a_small_sphere_in_water_um2_per_um3": {"400 to 700 nm": 8.9, "700 to 1350 nm": 4.7}, "mean_interband_ε2_from_800_to_2500_nm": 18}, "structure": {"cell": {"a": 9.727, "c": 3.164}, "sites": [["Sc", "4g", 0.172, 0.672, 0], ["Ti", "2a", 0, 0, 0], ["Ru", "2c", 0, 0.5, 0.5], ["Ru", "8j", 0.0688, 0.2049, 0.5], ["Si", "4g", 0.371, 0.871, 0]], "relaxed_in": "r²SCAN", "starting_structure": "a calculated one from the Alexandria database"}, "ground_state": {"method": "r²SCAN", "program": "dft", "energy_above_hull_meV_per_atom": 37, "magnetic_order": "none"}, "notes_on_the_results": {"notes": ["The free electrons' plasma energy is 3.30 eV (2.8 across c and 4.2 along c). The plasmon is given for light polarised along c, where the crystal conducts best. That polarisation's ε₁ first rises through zero at 0.91 eV, but with an ε₂ of 7.0 that is too damped to count as a plasmon. The lowest zero that is sharp, or has little loss, is the plasmon at 20.66 eV.", "Up to 8 eV, the mean ε₂ of the transitions between bands has a local peak of 24 at 2.3 eV. For light polarised along c, the ε₂ of the transitions between bands is already over 1 at 0.3 eV, the lowest energy that is looked at, so no onset is given. A clear window, in which it stays under 1 just above the plasmon, is looked for only where the plasmon lies under 5 eV.", "Between 0.5 and 5 eV, a small sphere of it in water absorbs with its most prominent peak at 0.89 eV, where its cross-section for each volume is 7.2 μm² per μm³ and ε is −2.2 + 7.3i for the polarisation that absorbs most. By 5 eV that cross-section has risen further, to 43. The sphere's plasmon needs ε₁ near −3.5 and a small ε₂.", "From 3.44 eV to 3.84 eV, ε₁ is negative for one polarisation and positive for another, and that is the widest of several such stretches. But to count as hyperbolic it has to be larger in size than ε₂ in both, and no such range is 0.05 eV wide. Within that stretch it comes nearest at 3.53 eV, where ε is −1.4 + 20i across c and 1.5 + 21i along c."]}, "run_times": {"this_property": ["r²SCAN single point with independent-particle optics (20 atoms, 224 k-points, 112-point k-mesh for the optics, 295 bands, k·p interpolation between the k-points): 4.3 min on 4 vCPUs (AMD EPYC)."]}}